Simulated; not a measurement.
{"defect": "one of the stack's own Si–Si bonds", "passivant": "H and F", "place": "1.6 Å into the Si from interface 1, Si(001) under SiO₂", "stack": "SiO₂ on Si(001) (model 3)", "series": ["the passivants of one bond (at Si89–Si104, one of the stack's own Si–Si bonds) in a stack of SiO₂ on Si(001) (model 3), by the passivant"], "model": "The clean cell has 208 atoms and is 10.9 × 10.9 Å in the plane. It repeats 18 Å of Si and 12 Å of amorphous SiO₂, with no vacuum. In the plane the Si has r²SCAN's lattice constant (a = 5.444 Å). The film is one small, fully bonded network of about 2.2 g/cm³, which stands in for the glass. The channel's atoms with one, two and three bonds to O number 2, 5 and 2 at interface 1, and 2, 5 and 0 at interface 2. The cell is one of 48 networks that were annealed by switching bonds under a model of springs, with six H atoms on chosen sorts of site. The learned potential PET-MAD relaxed the lowest, and r²SCAN chose among eight for a low energy, a clean gap, a small field in the channel and a usual density. The cell was aged until 47 anneals and pushes with PET-MAD proposed nothing that r²SCAN put 0.01 eV lower. r²SCAN then relaxed its atoms and its period. A real interface has many local structures, and this is only one. The disorder of so small a cell leaves a built-in field of about 0.5 V/nm in the film, in HSE06, which shifts its levels with depth.", "method": "Plane-wave PAW DFT in our DFT code, with waves that fade out about a cutoff of 510 eV and end at 561, the one k-point (¼, ¼, ¼) and 0.01 eV of Gaussian smearing. The meta-GGA r²SCAN and the screened hybrid HSE06 each relaxed all the atoms, at a fixed lattice. The learned potential PET-MAD, which knows no charge, relaxed 44 starts of the bare defect and 54 with the passivant, and proposed their forms. Rough neutral single points, and then the relaxed states' orbitals, suggested which charges could be stable with the Fermi level between about -1.6 and 2.7 eV on HSE06's scale below. No charge past ±4 was tried, nor past ±2 in a cell that differs from the clean one only by an O atom or an added H. r²SCAN relaxed the likeliest forms, and any that were built by rule, with the charge +2, +1 or 0 when bare and +2, +1 or 0 with the passivant. In each charge that the bare defect or the passivated one held, it also relaxed any new form among the lowest two that another learned potential found from those forms and 32 or more distortions. For the bare and the passivated defect that search had two rounds, whose starts and forms are counted together, repeats included. The second had more and other distortions, and handed up to twice as many forms to r²SCAN. HSE06 relaxed the lowest of them, and further starts. Each charge's lowest state was then solved again with a free spin and a search for lower electronic states. A charge counts only if it stays at the defect, and its periodic images are removed by this study's own solution of Komsa and Pasquarello's model for layered dielectrics. The single points are only of the charges that HSE06 holds. So small a cell can't show a shallow level. A layer's band edges are calculated apart, in the same functional on a k-mesh, and lined up by the potential at its inner atoms. They are the bulk material's, and lack a thin layer's confinement, though a monolayer's are those of the lone sheet. A crystal's have r²SCAN's shift from spin–orbit coupling, which nothing else has, and a glass's lie in the tails of its bands. No energy has vibrations or temperature.", "known_errors": "Against 10 measured activation energies of H₂'s reaction with dangling bonds and of the H's loss, with zero-point terms, HSE06 was 0.35 eV off on average (16% of their size). That missed our marks, but beat predicting no change between like cases. The others' mean misses were: HISS 0.36 eV (17%), r²SCAN 0.39 eV (18%). At the Si and Ge of a channel, its barriers counted from H₂ in the gas were on average 0.33 eV too low (21%), and its energies to free an H atom 0.48 eV too high (18%). Some of the measured barriers count from H₂ dissolved in the oxide, which could move that first error by 0.1 eV (6%) either way. Those are all in Si, SiGe, SiC or SiO₂, and no other material's, passivant's or step's energy was checked. r²SCAN's anharmonic X–H stretches were on average 2.6% from 12 measured ones, some of them on free surfaces. That failed our check, as it did no better between like cases than predicting no change. Against 10 measured levels of dangling bonds at Si and SiC under SiO₂, HSE06 was 0.58 eV off on average (28% of the gap). That failed our check, as it did no better between like cases than predicting no change. On Si its +1/0 levels were on average 0.31 eV too low (28%), and its 0/−1 levels 0.13 eV too high (12%). On SiC those of a C adatom over a second-layer C, which may not be the measured centre, were 2.01 eV too high (62%). Against 46 measured levels of main-group defects in bulk crystals, placed in the middle of such stacks' channels, HSE06 gave a value for 43, and was 0.13 eV off on average (7% of the gap). That missed our marks, but beat predicting no change between like cases. Against 24 measured levels of transition metals placed likewise, HSE06 was 0.18 eV off on average (13% of the gap). That passed our check. Against 9 measured levels in insulators, which are less surely assigned, HSE06 gave a value for 7, and was 0.54 eV off on average (8% of the insulator's calculated gap), mostly too low. That missed our marks, but beat predicting no change between like cases. Against 36 measured valence offsets at insulators, HSE06 was 0.73 eV off on average (36% of their size), mostly too low. That missed our marks, but beat predicting no change between like cases. HSE06's isotropic hyperfine couplings were a median of 22% from 9 measured ones. That missed our marks, but beat predicting no change between like cases. This stack's HSE06 barrier for holes from Si into amorphous SiO₂, as a mean over its interfaces, is 0.69 eV (15%) under the median of 4 laboratories' measurements. This stack's HSE06 barrier for electrons from the valence edge of Si into amorphous SiO₂, as a mean over its interfaces, is 0.55 eV (13%) under the median of 2 laboratories' measurements. A 4×4 k-mesh moved r²SCAN's formation energies of seven defects by up to 0.03 eV (about 1%) in a stack on Si that is 12 Å wide, and a Si vacancy's by 0.18 eV (about 5%) in one of 11 Å. The search for forms had one round unless the method says two, and it can miss a lower one, above all in a glass. After one round, a harder search put some charge over 0.1 eV lower in r²SCAN in 18 of 70 random defects, by 0.55 eV on average (19% of those formation energies) and up to 1.3. After two, a third round did so in 8 of 50 others, by 0.47 eV on average (23% of those formation energies) and up to 1.0. A state with fewer than two unpaired electrons had our DFT code's light search for lower electronic states, and its standard one lowered none of 180 such states. In 139 defects, VASP's r²SCAN levels on the same structures differed by 0.02 eV on average (0.8% of the first layer's HSE06 gap). In 73 cases drawn at random, a wider search from another seed found a passivated form over 0.1 eV lower in r²SCAN for 21, by up to 3.44 eV (74% of its binding energy). In 69 cases, VASP's r²SCAN binding energy on the same structures differed by 0.03 eV on average (0.5%).", "notes": ["In HSE06's charge +2 the passivant has left the defect's own atoms, and bonds to O107 and Si125.", "In HSE06's charge +2 and +1 the named bond is still whole, and another has broken.", "At a level outside the gap of Si, one of the two charges would in time give its carrier to those bands. It stays at the defect here, since this thin cell's gap is wider or its own atoms hold it.", "With the passivant: In charge +1 it lies 0.4 Å into the Si from interface 1, Si(001) under SiO₂.", "With the passivant: In charge 0 it lies 0.6 Å into the Si from interface 1, Si(001) under SiO₂."], "conventions": "Edges, levels and orbitals count from each functional's own valence edge of Si, where that layer comes nearest to the bare defect. A built-in field makes that edge vary with depth, which moves any energy that changes the charge. A binding energy is what it takes to remove the passivant, and a reaction energy is negative where passivation gives energy off. An energy at an edge or at mid-gap has the Fermi level there in Si, and each defect in its lowest held charge. Atoms keep their numbers in the clean stack, added ones follow those, and z runs across the layers. Each near atom is at its periodic image nearest the defect, so a bond may cross the cell's edge. An IAO charge is an atom's charge in our DFT code's intrinsic atomic orbitals.", "band_edges_eV": {"HSE06": {"Si": {"valence": 0.0, "conduction": 1.13}, "amorphous SiO₂": {"valence": -3.42, "conduction": 4.05}}, "HISS": {"Si": {"valence": 0.0, "conduction": 1.41}, "amorphous SiO₂": {"valence": -3.92, "conduction": 4.62}}, "TASK": {"Si": {"valence": 0.0, "conduction": 1.0}, "amorphous SiO₂": {"valence": -3.24, "conduction": 5.26}}, "r²SCAN": {"Si": {"valence": 0.0, "conduction": 0.76}, "amorphous SiO₂": {"valence": -2.84, "conduction": 3.52}}, "G₀W₀ from HSE06, in the bulk crystal, on HSE06's scale, with no like correction to the defect's levels": {"known_error": "G₀W₀'s edges aren't shown to be better than the hybrids'. It has no vertex terms or vibrations, its gap of Si is 1.41 eV, or 26% over the 1.12 measured at room temperature, and a start from r²SCAN made seven crystals' gaps 6 to 15% narrower.", "Si": {"valence": -0.55, "conduction": 0.86}}}, "binding_energy_eV": {"against a free H atom and a free F atom": {"with both in charge +2": {"HSE06": 6.84, "HISS": 6.99}, "with both in charge +1": {"HSE06": 7.36, "HISS": 7.64, "r²SCAN": 7.71}, "with both in charge 0": {"HSE06": 6.71, "HISS": 6.89, "r²SCAN": 7.04}, "at the valence edge": {"HSE06": 6.71, "HISS": 6.89, "r²SCAN": 7.04}, "at mid-gap": {"HSE06": 6.71, "HISS": 6.89, "r²SCAN": 7.04}, "at the conduction edge": {"HSE06": 6.71, "HISS": 6.89, "r²SCAN": 7.04}}}, "reaction_energy_at_mid-gap_eV": {"exchanging atoms with H₂ molecules and F₂ molecules": {"HSE06": -3.66, "HISS": -3.98, "r²SCAN": -3.85}, "from HF": {"HSE06": -0.76, "HISS": -0.94, "r²SCAN": -1.03}}, "effect on the gap of Si": {"bare, it is neutral across the gap; with the passivant, it is neutral across the gap": ["HSE06", "HISS", "TASK", "r²SCAN"]}, "lowest_held_charges_as_the_Fermi_level_rises_through_that_gap": {"bare": {"HSE06": ["0"], "HISS": ["0"], "TASK": ["0"], "r²SCAN": ["0"]}, "passivated": {"HSE06": ["0"], "HISS": ["0"], "TASK": ["0"], "r²SCAN": ["0"]}}, "charge_transition_levels_eV": {"bare": {"+2/+1, which are never the lowest together in HSE06": {"HSE06": -0.11, "HISS": 0.01, "TASK": -0.56}, "+2/0": {"HSE06": -0.56, "HISS": -0.43, "TASK": -1.08}, "+1/0, which are never the lowest together in HSE06": {"HSE06": -1.0, "HISS": -0.88, "TASK": -1.6, "r²SCAN": -1.22}}, "passivated": {"+1/0": {"HSE06": -0.34, "HISS": -0.13, "TASK": -0.46, "r²SCAN": -0.54}}}, "agreement_of_the_functionals": {"spread_of_the_binding_energy_at_mid-gap": "0.33 eV, or 5% of HSE06's binding energy", "all_give_the_reaction_with_the_elements_one_sign": true}, "bare_at_mid-gap_in_HSE06": [{"charge": "0", "net_spin_moment_mu_B": 0, "atoms": [{"atom": "Si89", "bonds_angstrom": {"O107": 1.638, "Si83": 2.319, "Si104": 2.34, "Si86": 2.341}, "bond_angles_degrees": [100.9, 103.1, 106.3, 112.6, 112.6, 120.1], "iao_charge": 0.47, "iao_charge_in_the_clean_stack": 0.47}, {"atom": "Si104", "bonds_angstrom": {"O196": 1.639, "O144": 1.647, "Si96": 2.308, "Si89": 2.34}, "bond_angles_degrees": [104.8, 107.4, 107.5, 108.1, 109.6, 119.2], "iao_charge": 1.03, "iao_charge_in_the_clean_stack": 1.03}], "distances_across_the_defect_angstrom": {"Si89–Si104": 2.34}, "largest_move_of_a_host_atom_angstrom": {"within 5 Å": 0.0, "beyond": 0.0}, "included_correction_for_periodic_images_eV": 0.0}], "passivated_in_HSE06": [{"charge": "+2", "net_spin_moment_mu_B": 0, "atoms": [{"atom": "H209", "bonds_angstrom": {"O107": 0.987}, "iao_charge": 0.39}, {"atom": "F210", "bonds_angstrom": {"Si125": 1.609}, "iao_charge": -0.53}, {"atom": "Si89", "bonds_angstrom": {"O107": 1.752, "Si83": 2.327, "Si86": 2.338, "Si104": 2.345}, "bond_angles_degrees": [98.5, 103.3, 106.8, 109.4, 112.1, 124.0], "iao_charge": 0.34, "iao_charge_in_the_clean_stack": 0.47}, {"atom": "Si104", "bonds_angstrom": {"O196": 1.627, "O144": 1.639, "Si96": 2.311, "Si89": 2.345}, "bond_angles_degrees": [96.8, 107.5, 108.9, 110.2, 112.6, 120.3], "iao_charge": 1.08, "iao_charge_in_the_clean_stack": 1.03}, {"atom": "Si103", "bonds_angstrom": {"Si96": 2.264, "Si95": 2.3, "Si105": 2.429}, "bond_angles_degrees": [106.6, 122.3, 127.0], "iao_charge": 0.22, "iao_charge_in_the_clean_stack": -0.19}, {"atom": "Si125", "bonds_angstrom": {"O201": 1.589, "F210": 1.609, "O191": 1.615, "O152": 1.619}, "bond_angles_degrees": [100.5, 103.3, 109.6, 110.7, 113.6, 117.8], "iao_charge": 1.9, "iao_charge_in_the_clean_stack": 1.49}], "distances_across_the_defect_angstrom": {"Si89–Si104": 2.34}, "new_bonds_angstrom": {"O107–H209": 0.99, "Si125–F210": 1.61}, "broken_bonds_angstrom": {"Si103–Si125": 3.76}, "largest_move_of_a_host_atom_angstrom": {"within 5 Å": 0.81, "beyond": 0.32}, "localised_orbitals": [{"eV": 0.12, "spin": "both", "filling": 0.0, "share_on_the_near_atoms": 0.58, "largest_shares": {"Si103": 0.38}}], "included_correction_for_periodic_images_eV": 0.22}, {"charge": "+1", "net_spin_moment_mu_B": 1, "atoms": [{"atom": "H209", "bonds_angstrom": {"Si89": 1.477}, "iao_charge": -0.08}, {"atom": "F210", "bonds_angstrom": {"Si125": 1.591}, "iao_charge": -0.54}, {"atom": "Si89", "bonds_angstrom": {"H209": 1.477, "O107": 1.757, "Si83": 2.304, "Si104": 2.344}, "bond_angles_degrees": [97.1, 101.0, 103.9, 108.3, 111.5, 131.4], "iao_charge": 0.43, "iao_charge_in_the_clean_stack": 0.47}, {"atom": "Si104", "bonds_angstrom": {"O196": 1.633, "O144": 1.65, "Si96": 2.296, "Si89": 2.344}, "bond_angles_degrees": [106.5, 107.0, 107.9, 111.2, 111.6, 112.3], "iao_charge": 1.07, "iao_charge_in_the_clean_stack": 1.03}, {"atom": "Si103", "bonds_angstrom": {"Si96": 2.28, "Si95": 2.305, "Si105": 2.378}, "bond_angles_degrees": [106.5, 115.3, 115.8], "iao_charge": -0.1, "iao_charge_in_the_clean_stack": -0.19}, {"atom": "Si86", "bonds_angstrom": {"O107": 1.823, "Si94": 2.308, "Si73": 2.328, "Si78": 2.396}, "bond_angles_degrees": [94.4, 106.0, 108.3, 109.7, 116.5, 121.7], "iao_charge": 0.42, "iao_charge_in_the_clean_stack": -0.05}, {"atom": "Si125", "bonds_angstrom": {"F210": 1.591, "O201": 1.598, "O191": 1.616, "O152": 1.625}, "bond_angles_degrees": [101.7, 104.3, 110.9, 111.4, 111.5, 116.0], "iao_charge": 1.89, "iao_charge_in_the_clean_stack": 1.49}], "distances_across_the_defect_angstrom": {"Si89–Si104": 2.34}, "new_bonds_angstrom": {"Si86–O107": 1.82, "Si89–H209": 1.48, "Si125–F210": 1.59}, "broken_bonds_angstrom": {"Si86–Si89": 3.17, "Si103–Si125": 3.53}, "largest_move_of_a_host_atom_angstrom": {"within 5 Å": 1.35, "beyond": 0.61}, "hirshfeld_spins": {"Si103": 0.54}, "hyperfine_couplings_MHz": [{"atom": "Si103", "isotope": "Si-29", "isotropic": -250.4, "principal_values": [-392.5, -179.9, -178.7]}, {"atom": "F210", "isotope": "F-19", "isotropic": 100.9, "principal_values": [76.6, 77.7, 148.3]}, {"atom": "Si87", "isotope": "Si-29", "isotropic": -37.0, "principal_values": [-48.1, -32.0, -30.9]}, {"atom": "Si84", "isotope": "Si-29", "isotropic": -34.6, "principal_values": [-44.5, -30.3, -29.1]}], "included_correction_for_periodic_images_eV": 0.04}, {"charge": "0", "net_spin_moment_mu_B": 0, "atoms": [{"atom": "H209", "bonds_angstrom": {"Si89": 1.491}, "iao_charge": -0.15}, {"atom": "F210", "bonds_angstrom": {"Si104": 1.589}, "iao_charge": -0.54}, {"atom": "Si89", "bonds_angstrom": {"H209": 1.491, "O107": 1.621, "Si83": 2.302, "Si86": 2.316}, "bond_angles_degrees": [103.8, 105.6, 109.7, 109.8, 112.3, 115.4], "iao_charge": 0.7, "iao_charge_in_the_clean_stack": 0.47}, {"atom": "Si104", "bonds_angstrom": {"F210": 1.589, "O144": 1.625, "O196": 1.634, "Si103": 2.278}, "bond_angles_degrees": [101.9, 103.9, 105.2, 105.9, 117.3, 120.3], "iao_charge": 1.49, "iao_charge_in_the_clean_stack": 1.03}, {"atom": "Si95", "bonds_angstrom": {"Si84": 2.331, "Si85": 2.34, "Si98": 2.366, "Si96": 2.41}, "bond_angles_degrees": [95.7, 102.7, 102.8, 106.2, 116.6, 133.6], "iao_charge": -0.13, "iao_charge_in_the_clean_stack": -0.11}, {"atom": "Si103", "bonds_angstrom": {"Si104": 2.278, "Si105": 2.331, "Si96": 2.341, "Si125": 2.38}, "bond_angles_degrees": [97.3, 100.7, 102.2, 111.4, 118.8, 120.7], "iao_charge": -0.33, "iao_charge_in_the_clean_stack": -0.19}, {"atom": "Si96", "bonds_angstrom": {"Si103": 2.341, "Si95": 2.41, "Si87": 2.415, "Si88": 2.429}, "bond_angles_degrees": [96.7, 106.5, 108.3, 109.2, 109.4, 125.7], "iao_charge": 0.01, "iao_charge_in_the_clean_stack": -0.11}], "distances_across_the_defect_angstrom": {"Si89–Si104": 3.77}, "new_bonds_angstrom": {"Si89–H209": 1.49, "Si95–Si96": 2.41, "Si103–Si104": 2.28, "Si104–F210": 1.59}, "broken_bonds_angstrom": {"Si89–Si104": 3.77, "Si95–Si103": 3.55, "Si96–Si104": 3.59}, "largest_move_of_a_host_atom_angstrom": {"within 5 Å": 1.46, "beyond": 0.45}, "included_correction_for_periodic_images_eV": 0.0, "near_atoms_angstrom": {"Si104": [-0.76, -0.36, 0.98], "O144": [-1.04, 1.07, 0.25], "O196": [0.76, -0.95, 0.92], "H209": [0.35, -0.3, -1.56], "Si89": [1.35, 0.73, -1.95], "O107": [2.03, 1.45, -0.67], "F210": [-0.94, -0.07, 2.53], "Si101": [-2.13, 2.21, -0.25], "Si103": [-2.14, -2.13, 0.59], "Si131": [1.36, -2.17, 1.83], "Si96": [-1.89, -2.46, -1.71], "Si97": [2.18, 2.88, 0.07], "Si87": [-2.61, -0.47, -2.89], "Si86": [0.18, 2.3, -3.2], "O204": [1.67, -1.57, 3.3], "O173": [-0.04, 2.29, 3.5], "Si88": [0.14, -3.21, -2.82], "O174": [-3.67, 0.21, 2.2], "Si83": [2.95, -0.46, -3.11], "Si125": [-1.28, -3.71, 2.15], "Si105": [-4.11, -1.16, 1.38], "Si134": [1.6, -0.32, 4.34], "O179": [0.08, -0.01, 4.8], "Si122": [-0.78, 1.35, 4.61], "O169": [-2.34, 1.08, 4.34], "Si135": [-3.78, 0.67, 3.75], "Si95": [-3.59, -4.14, -1.95], "Si85": [-2.46, 5.02, -3.05], "Si84": [-5.25, -3.04, -3.16], "Si98": [-5.08, -5.19, -0.43]}}], "hydrogen's_vibrations_in_r²SCAN": {"charge": "0", "stretches_with_only_that_bond's_atoms_moving_per_cm": [{"bond": "Si89–H209", "length_angstrom": 1.49, "with_H": {"harmonic": 2149, "anharmonic_fundamental": 2071}, "with_D": {"harmonic": 1547, "anharmonic_fundamental": 1506}}]}, "higher_forms_with_the_passivant": {"charge +2": {"HSE06": [{"eV_higher": 0.11, "net_spin_moment_mu_B": 0, "new_bonds_angstrom": {"Si83–H209": 1.64, "Si89–H209": 1.56, "Si125–F210": 1.61}, "broken_bonds_angstrom": {"Si83–Si89": 2.96, "Si103–Si125": 3.74}}]}, "charge +1": {"HSE06": [{"eV_higher": 0.15, "net_spin_moment_mu_B": 1, "new_bonds_angstrom": {"Si89–H209": 1.62, "Si104–H209": 1.6, "Si125–F210": 1.59}, "broken_bonds_angstrom": {"Si89–Si104": 3.04, "Si103–Si125": 3.58}}], "r²SCAN": [{"eV_higher": 0.11, "net_spin_moment_mu_B": 1, "new_bonds_angstrom": {"Si89–H209": 1.62, "Si104–H209": 1.6, "Si125–F210": 1.6}, "broken_bonds_angstrom": {"Si89–Si104": 3.05, "Si103–Si125": 3.56}}, {"eV_higher": 0.59, "net_spin_moment_mu_B": 1, "new_bonds_angstrom": {"O107–H209": 0.99, "Si125–F210": 1.6}, "broken_bonds_angstrom": {"Si103–Si125": 3.53}}]}, "charge 0": {"r²SCAN": [{"eV_higher": 0.26, "net_spin_moment_mu_B": 0, "new_bonds_angstrom": {"Si89–H209": 1.49, "Si104–F210": 1.62}, "broken_bonds_angstrom": {"Si89–Si104": 3.41}}, {"eV_higher": 0.6, "net_spin_moment_mu_B": 0, "new_bonds_angstrom": {"Si89–H209": 1.49, "Si104–F210": 1.61}, "broken_bonds_angstrom": {"Si89–Si104": 3.22}}, {"eV_higher": 0.8, "net_spin_moment_mu_B": 0, "new_bonds_angstrom": {"Si89–F210": 1.61, "Si104–H209": 1.49}, "broken_bonds_angstrom": {"Si89–Si104": 3.8}}, {"eV_higher": 1.03, "net_spin_moment_mu_B": 0, "new_bonds_angstrom": {"Si86–O107": 1.83, "Si89–H209": 1.48, "Si125–F210": 1.6}, "broken_bonds_angstrom": {"Si86–Si89": 3.18, "Si103–Si125": 3.21}}, {"eV_higher": 1.18, "net_spin_moment_mu_B": 0, "new_bonds_angstrom": {"Si89–F210": 1.63, "Si104–H209": 1.46}, "broken_bonds_angstrom": {"Si89–Si104": 3.5}}]}}, "charges_tried_and_not_held_with_the_passivant": {"r²SCAN": {"+2": "a hole lay in the stack's own filled states, wholly or in part"}}, "run_times": ["r²SCAN relaxation in our DFT code, 15 runs (208 atoms): 37 to 203 s each on 16 vCPUs (AMD EPYC).", "search of the defect's forms with the learned potential PET-MAD, 4 runs (208 to 210 atoms): 201 to 446 s each on 16 vCPUs (AMD EPYC).", "r²SCAN single point with a search for lower states in our DFT code, 6 runs (208 atoms): 67 to 500 s each on 16 vCPUs (AMD EPYC).", "r²SCAN rough single points on the proposed forms in our DFT code, 8 runs (208 to 210 atoms): 31 to 150 s each on 16 vCPUs (Intel Xeon, Intel Xeon 6975P-C, Intel Xeon Platinum 8259CL).", "relaxations with a learned potential, and not DFT, 10 runs (208 to 210 atoms): 5 to 14 s each on one shared H100.", "HSE06 relaxation in our DFT code (208 atoms): 17 s on one H200.", "HSE06 single point with a search for lower states in our DFT code, 3 runs (208 atoms): 25 to 27 s each on one H200.", "HSE06 relaxation in our DFT code, 8 runs (208 to 210 atoms): 14 to 34 s each on one H100.", "HSE06 single point with a search for lower states in our DFT code, 4 runs (208 to 210 atoms): 27 to 29 s each on one H100.", "HISS single point with a search for lower states in our DFT code, 4 runs (208 atoms): 44 to 50 s each on one H200.", "TASK single point with a search for lower states in our DFT code, 4 runs (208 atoms): 72 to 196 s each on 16 vCPUs (AMD EPYC).", "r²SCAN relaxation in our DFT code, 24 runs (208 to 210 atoms): 10 to 17 s each on one H100.", "r²SCAN single point with a search for lower states in our DFT code, 7 runs (210 atoms): 10 to 23 s each on one H100.", "HISS single point with a search for lower states in our DFT code, 3 runs (210 atoms): 41 to 44 s each on one H100.", "TASK single point with a search for lower states in our DFT code, 3 runs (210 atoms): 10 to 21 s each on one H100.", "r²SCAN displacements of hydrogen in our DFT code (210 atoms): 218 s on 16 vCPUs (AMD EPYC 9755)."]}